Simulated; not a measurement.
{"formula": "RbB3N2H12", "space_group": "P2_1/c", "property": "elastic stiffness", "method": {"name": "r²SCAN, from the stresses under strains of about 1% with the atoms relaxed, at 0 K", "program": "dft", "known_error": "In our tests of r²SCAN on semiconductors and insulators without moments, the bulk modulus was typically 6% from the measured one (167 crystals), and the shear modulus 4%, mostly too high (57)."}, "notes": ["The constants are the independent ones, in Voigt's notation, with x along a and y in the plane of a and b.", "The first three moduli are a polycrystal's, as Hill's means of Reuss's and Voigt's bounds, and they give the sound speeds and the Debye temperature. The hydrostatic bulk modulus is a single crystal's, in the limit of zero pressure. The minimum conductivity is Cahill's estimate of what vibrations alone would carry in the same solid fully disordered, at high temperature, and isn't the crystal's.", "An elastically stable crystal can still have unstable vibrations.", "The remaining notes are on the crystal's structure and ground state.", "The gap in r²SCAN is typically 20 to 30% too narrow, by our tests."], "values": {"bulk_modulus_GPa": 13.2, "shear_modulus_GPa": 6.3, "young_modulus_GPa": 16.3, "poisson_ratio": 0.29, "elastically_stable": true, "elastic_constants_GPa": {"C11": 25.1, "C12": 9.8, "C13": 9.3, "C22": 16.7, "C23": 7.9, "C33": 29.5, "C44": 4.8, "C55": 5.7, "C66": 8.1, "C15": 3.8, "C25": 1.8, "C35": 0.4, "C46": -0.8}, "density_g_per_cm3": 1.54, "hydrostatic_bulk_modulus_GPa": 12.4, "bulk_modulus_bounds_GPa": [12.4, 13.9], "shear_modulus_bounds_GPa": [5.9, 6.7], "universal_anisotropy_index": 0.74, "bulk_over_shear_modulus": 2.09, "young_moduli_along_x_y_z_GPa": [17.1, 12.1, 24.4], "linear_compressibilities_along_x_y_z_per_TPa": [21.6, 42.7, 16.0], "longitudinal_sound_speed_km_per_s": 3.74, "transverse_sound_speed_km_per_s": 2.02, "mean_sound_speed_km_per_s": 2.26, "debye_temperature_K": 318, "minimum_lattice_thermal_conductivity_W_per_m_K": 0.97}, "structure": {"cell": {"a": 7.462, "b": 4.741, "c": 19.362, "beta": 96.93}, "sites": [["Rb", "4e", 0.0218, 0.1344, 0.1306], ["B", "4e", 0.2495, 0.1423, 0.3088], ["B", "4e", 0.2825, 0.6408, 0.5123], ["B", "4e", 0.398, 0.7051, 0.142], ["N", "4e", 0.427, 0.693, 0.0637], ["N", "4e", 0.4507, 0.0262, 0.3141], ["H", "4e", 0.1334, 0.7406, 0.5164], ["H", "4e", 0.1495, -0.0186, 0.2731], ["H", "4e", 0.2458, 0.1233, 0.7825], ["H", "4e", 0.2051, 0.3463, 0.8674], ["H", "4e", 0.2497, 0.6102, 0.149], ["H", "4e", 0.3212, 0.6639, 0.4529], ["H", "4e", 0.2859, 0.1083, 0.0292], ["H", "4e", 0.4094, 0.5504, 0.6618], ["H", "4e", 0.4265, 0.4869, 0.0487], ["H", "4e", 0.4541, 0.6752, 0.8329], ["H", "4e", 0.4477, 0.2316, 0.9423], ["H", "4e", 0.4852, 0.0034, 0.265]], "relaxed_in": "r²SCAN", "starting_structure": "a measured one from the Crystallography Open Database"}, "ground_state": {"method": "r²SCAN", "program": "dft", "energy_above_hull_meV_per_atom": 44, "magnetic_order": "none"}, "run_times": {"this_property": ["r²SCAN relaxation in a fixed cell for the elastic constants, 9 runs (72 atoms, 36 k-points): from 23 s (3 steps) to 48 s (8 steps) on 16 vCPUs (AMD EPYC), summing to 5.3 min."]}}